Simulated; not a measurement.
{"formula": "AgIn2PSe2", "space_group": "I-4m2", "property": "second-order optical susceptibility", "method": {"name": "r²SCAN perturbation theory to third order, for the electrons at low frequency with the ions held, on the structure from r²SCAN+rVV10", "program": "The DFT code, with our own scripts for the figures over directions", "known_error": "The error of these figures isn't known, since our tests against measurement counted no such run."}, "notes": ["The response has local fields but no excitons, and keeps r²SCAN's own gap, which is about 0.4 eV on its k-mesh, though a mesh can miss the band edges.", "The remaining notes are on the crystal's structure and ground state.", "r²SCAN+rVV10 puts Cu's and Ag's filled d levels too high, so such a compound's gap is typically 0.6 to 1.1 eV too narrow, and can close."], "caution": "Some of these results are doubtful; see the notes after them.", "values": {"powder_d_pm_per_V": null, "largest_d_with_pump_and_harmonic_polarised_alike_pm_per_V": null}, "structure": {"cell": {"a": 4.18, "c": 18.456}, "sites": [["Ag", "2a", 0, 0, 0], ["In", "4e", 0, 0, 0.3289], ["P", "2c", 0, 0.5, 0.25], ["Se", "4f", 0, 0.5, 0.5865]], "relaxed_in": "r²SCAN+rVV10", "starting_structure": "a calculated one, made by putting other elements into a structure from the Materials Project or the Crystallography Open Database and relaxing it with the learned potential PET-OMat"}, "ground_state": {"method": "r²SCAN+rVV10", "program": "dft", "energy_above_hull_meV_per_atom": 16, "magnetic_order": "none"}, "notes_on_the_results": {"notes": ["This run failed a check, so its figures are only in these notes, as calculated, and aren't given as values. In r²SCAN+rVV10 the least direct gap is only 0.33 eV, which is too small for us to rely on a response of third order.", "d = χ⁽²⁾/2 in pm/V, with x, y and z along a, b and c: d₃₁ = +33.1, and symmetry gives the rest.", "Kurtz and Perry's root mean square over orientations, as for a powder, is 28.0 pm/V. With the pump and its harmonic polarised alike, d reaches 38.2 pm/V, at θ = 55° from z and φ = 0° from x.", "The electrons' refractive index at low frequency is 3.033 for light polarised across c and 2.964 along it. Miller's ratio, the powder's d over the cube of the mean susceptibility of 8.06, is 0.053 pm/V. The run bounds its own numerical error at 0.14 pm/V in an entry of d."]}, "run_times": {"this_property": ["r²SCAN DFPT Raman tensors and χ⁽²⁾ with their ground state (6 atoms, 64 k-points, 512-point k-mesh for the density and further k-points of its own for the field's response): 7.1 min on 16 vCPUs (AMD EPYC)."]}}